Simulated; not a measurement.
{"formula": "C12H10CuN2O6", "space_group": "Cc", "property": "refractive index and optical absorption", "method": {"name": "r²SCAN+rVV10 by independent particles, moved to HSE06's gap, without excitons, local fields, phonons or spin–orbit coupling", "program": "dft", "known_error": "We have no test on magnets, and in our tests on 54 other crystals with direct gaps over 1.2 eV, it missed the refractive index measured below the gap by 3% on average."}, "notes": ["The onsets share the error of HSE06's gap. In our tests on nine magnetic oxides of copper, HSE06's gap was always wider than the measured one, by 1.4 eV on average.", "Coordinates of k are in the reciprocal axes of the conventional cell.", "The remaining notes are on the crystal's structure and ground state.", "r²SCAN binds monovalent Cu in oxides too weakly against divalent Cu and the metal, by about 0.1 eV for each Cu atom in our test against measurement. So it makes Cu₂O unstable against CuO and Cu, though the real one is stable.", "Without a U, the gap in r²SCAN+rVV10 of a compound with moments on an open d shell can be several times too narrow.", "r²SCAN+rVV10 can choose the wrong magnetic order, or give one to a crystal that really has none."], "caution": "Some of these results are doubtful; see the notes after them.", "values": {"refractive_index_at_long_wavelengths": 1.82, "electronic_permittivity": 3.33, "refractive_index_at_589_nm": 1.89, "refractive_index_at_589_nm_by_polarisation": {"nearly perpendicular to the bc plane": 1.63, "along b": 1.99, "at 9° from c": 2.02}, "birefringence_at_long_wavelengths": 0.332, "birefringence_at_589_nm": 0.387, "abbe_number": null, "onset_of_direct_absorption_at_1_per_μm_eV": 3.35, "onset_above_band_gap_eV": 0.72, "onset_of_direct_absorption_at_10_per_μm_eV": 3.39, "direct_absorption_at_589_nm_per_μm": 0, "efficiency_of_an_ideal_solar_cell_0.5_μm_thick_by_direct_absorption_percent": 3.3}, "structure": {"cell": {"a": 11.277, "b": 8.283, "c": 12.259, "beta": 94.66}, "sites": [["N", "4a", 0, 0.0162, 0], ["N", "4a", 0.0096, 0.0227, 0.3213], ["H", "4a", 0.0412, 0.318, 0.0558], ["H", "4a", 0.1274, 0.4147, 0.5437], ["H", "4a", 0.1358, 0.2092, 0.7311], ["H", "4a", 0.2088, 0.1743, 0.2424], ["H", "4a", 0.1924, 0.1522, 0.4954], ["H", "4a", 0.2198, 0.4844, 0.7182], ["H", "4a", 0.2397, 0.1197, 0.1237], ["H", "4a", 0.3372, 0.134, 0.4476], ["H", "4a", 0.3048, 0.2991, 0.5314], ["H", "4a", 0.3549, 0.1078, 0.9115], ["Cu", "4a", 0.0147, 0.0283, 0.1616], ["C", "4a", 0.0336, 0.0807, 0.9053], ["C", "4a", 0.0814, 0.3509, 0.9818], ["C", "4a", 0.0827, 0.2417, 0.895], ["C", "4a", 0.1304, 0.4964, 0.4752], ["C", "4a", 0.1309, 0.2927, 0.7988], ["C", "4a", 0.181, 0.4497, 0.3801], ["C", "4a", 0.1787, 0.4454, 0.7907], ["C", "4a", 0.2685, 0.2177, 0.4675], ["C", "4a", 0.3938, 0.2808, 0.0571], ["C", "4a", 0.4151, 0.2152, 0.789], ["C", "4a", 0.4507, 0.3698, 0.973], ["C", "4a", 0.4574, 0.3449, 0.8626], ["O", "4a", 0.1795, 0.1132, 0.178], ["O", "4a", 0.2359, 0.3053, 0.3689], ["O", "4a", 0.341, 0.1497, 0.0337], ["O", "4a", 0.3645, 0.0897, 0.8305], ["O", "4a", 0.3992, 0.3466, 0.151], ["O", "4a", 0.4266, 0.227, 0.6902]], "relaxed_in": "r²SCAN+rVV10", "starting_structure": "a measured one from the Crystallography Open Database"}, "ground_state": {"method": "r²SCAN+rVV10", "program": "dft", "energy_above_hull_meV_per_atom": 211, "magnetic_order": "antiferromagnetic"}, "notes_on_the_results": {"notes": ["Every transition is moved up by 1.52 eV, which makes the least direct gap 2.64 eV, as in HSE06. That is also its band gap, to within 0.02 eV.", "The transition across r²SCAN+rVV10's least direct gap, at the zone-boundary point k = (0.5, 0.5, −0.5), is forbidden or nearly so: its Kane energy 2|p|²/m is under 0.01 eV. The first transition at that point whose mean Kane energy is 1 eV or more lies 2.22 eV higher.", "Direct absorption that is under 1 per μm, but can still matter in a thick piece, begins at the least direct gap of 2.64 eV.", "Some polarisation reaches 1 per μm at 3.34 eV, and at 3.93 eV all of them do, a spread of 0.59 eV. The first polarisation lies along c and the last along b, 90° apart. In between, the strongest absorption falls back to 0.00 per μm, at 3.85 eV.", "Up to 10 eV, the mean ε₂, smoothed by 0.1 eV, has 5 peaks, of which the lowest in energy and the most prominent are 0.92 at 3.4 eV, 6.3 at 5.1 eV, 3.3 at 5.9 eV and 3.7 at 7.0 eV.", "The mean index rises by 0.0587 from 656 to 486 nm, for an Abbe number of 15.1, which doesn't count, since the crystal absorbs at or near those wavelengths.", "Sunlight (AM1.5G) offers 4.7 mA/cm² above the band gap of 2.63 eV, of which a film 500 nm thick on a mirror, with no reflection at its front, absorbs 1.6. With only the radiative loss of a perfect absorber with that gap, a film's efficiency would be 3.3%. That is as uncertain as the absorption near the edge.", "The shift exceeds the gap that it corrects, so the strength of the absorption near the edge is uncertain. Where that absorption is strong, the index is uncertain too, even at long wavelengths. In a magnet one shift for all transitions is crude, and those within an ion's own shell, which colour many such crystals, are missing. Local fields would lower the index and the absorption most for light polarised perpendicular to its chains.", "The remaining notes are on the crystal's structure and ground state.", "Its volume ends 5% smaller than in the measured structure from which it began. The calculation leaves out thermal and zero-point expansion."]}, "run_times": {"this_property": ["HSE06 single point with band energies (62 atoms, 16 k-points, bands at 4 k-points, spin-polarised): 3.9 min on 16 vCPUs (AMD EPYC).", "r²SCAN+rVV10 single point with independent-particle optics, 2 runs (62 atoms, 72 k-points, spin-polarised): 5.3 min (1 k-point for the optics, 74 empty bands) and 66 min (143 empty bands, k·p interpolation between the k-points) on 16 vCPUs (AMD EPYC).", "Together these used 20 vCPU-hours."]}}